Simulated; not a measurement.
{"formula": "Mg2AgAu2", "space_group": "P4/mbm", "property": "electric field gradients and quadrupole couplings", "method": {"name": "r²SCAN", "program": "dft", "known_error": "These runs use's own PAW data, which differ from the ground state's."}, "notes": ["The gradients are for atoms at rest. Vzz is the tensor's principal value of largest size. A coupling is the size of eQVzz/h, for the isotope's tabulated quadrupole moment Q (Stone, IAEA, INDC(NDS)-0833, 2021).", "Spin–orbit coupling is left out, which can move the gradients at and beside Au. In our tests it moved some heavy elements' by next to nothing, and Bi's in Bi₂Se₃ by over half."], "caution": "Some of these results are doubtful; see the notes after them.", "structure": {"cell": {"a": 7.499, "c": 3.276}, "sites": [["Mg", "4g", 0.1621, 0.6621, 0], ["Ag", "2b", 0, 0, 0.5], ["Au", "4h", 0.3633, 0.8633, 0.5]], "relaxed_in": "r²SCAN", "starting_structure": "a calculated one from the Alexandria database"}, "values": {"sites": {"Mg": {"Vzz_1e21_V_per_m2": 1.44, "asymmetry": 0.25, "isotope": "25Mg", "quadrupole_coupling_size_MHz": 6.95, "highest_NQR_line_MHz": 2.06}, "Ag": {"Vzz_1e21_V_per_m2": 7.67, "asymmetry": 0.0}, "Au": {"Vzz_1e21_V_per_m2": 10.7, "asymmetry": 0.84, "Vzz_axis": "along c", "isotope": "197Au", "quadrupole_coupling_size_MHz": 141, "highest_NQR_line_MHz": 78.4}}}, "ground_state": {"method": "r²SCAN", "program": "dft", "energy_above_hull_meV_per_atom": 67, "magnetic_order": "none"}, "notes_on_the_results": {"notes": ["By Löwdin's projections in the DFT code, Au's d orbitals hold 9.84 electrons, and dxy + dx²−y² − (dxz + dyz)/2 − dz² is −0.01, with z along the axis of Vzz. These counts move charge from anions to cations, so they compare only between sites with like neighbours, and to about 0.03 electron. A positive imbalance makes Vzz more positive, but uneven p orbitals, which aren't counted, often outweigh it.", "The gradient at Au is less sure than the known error says. Those of linear gold(I) were 11 to 38% too small, and those of square-planar gold(III) up to 1.9 mm/s off, most of all where the measured one is near zero.", "At Mg and Ag, a coarser mesh of k-points may change the gradient by up to a quarter, or by 0.04 × 10²¹ V/m² where it is small.", "Where the asymmetry is near 1, Vzz's sign and axis say little."]}, "run_times": {"this_property": ["r²SCAN single point with electric field gradients (10 atoms, 2,160 k-points): 2.1 min on 4 vCPUs (Intel Xeon).", "r²SCAN single point with electric field gradients on a coarser k-mesh as a check (10 atoms, 1,000 k-points): 41 s on 4 vCPUs (Intel Xeon).", "r²SCAN single point (10 atoms, 500 k-points): 33 s on 4 vCPUs (Intel Xeon).", "Together these used 13 vCPU-minutes."]}}